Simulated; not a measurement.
{"formula": "Gd2Ir3Ge5", "space_group": "Ibam", "property": "orbital make-up of the electronic states", "method": {"name": "r²SCAN, with Löwdin's projections of the states", "program": "our DFT code", "known_error": "In our tests on 61 crystals, our DFT code and VASP agreed within 0.05 eV on a centre and 1 point on a share nine times in ten, but another choice of orbitals often changes a share by 10 to 60% of itself, and typically moves a centre by 0.1 eV, or by 0.3 for an early metal's d and 0.7 for a metal's p."}, "notes": ["Our DFT code projects the states on free atoms' orbitals, made orthogonal by Löwdin's method, and our own script averages over energy, so counts and shares are approximate.", "A shell's centre is the mean energy of the middle 80% of its filled states, over all its element's atoms, and its marks are the means around their 10% and 90% points. Its count includes its share of the bonds, so a formally empty shell has one too.", "r²SCAN puts Gd's filled 4f states about 3 eV too high, and its empty ones too low.", "Energies are from the Fermi level, and states are counted down to −12 eV, or −17 for Gd 5d, Ge 4s and Ge 4p. A shell may have gaps between its marks, so its centre is a mean and needn't be a level. Weight in a distant band can pull a mark far out, and the centre too.", "Densities of states are of both spins, and are converged to about 5%, except beside narrow peaks and in dips. Those at the Fermi level are averaged over about 0.1 eV, so beside a steep edge they take in its tail.", "The rest of the states lies in shells that aren't named, such as most elements' outer s, or in no orbital, as between the atoms. Most metals' empty p shells aren't projected on, so their neighbours' counts and shares take in part of that weight.", "The d shell of Gd is wide enough to take in part of the neighbours' states, so its weight in the filled states and at the Fermi level can be too high.", "These states are calculated without spin–orbit coupling, which would split Gd 4f and Ir 5d.", "The remaining notes are on the crystal's structure and ground state.", "r²SCAN can choose the wrong magnetic order in a metal."], "caution": "The crystal's structure or ground state is in some doubt; see the notes after the results.", "values": {"filled_shells": {"Gd 5d": {"electrons_per_atom": 2.2, "centre_eV": -3.0, "lower_mark_eV": -8.8, "upper_mark_eV": -0.5}, "Gd 4f": {"electrons_per_atom": 7.1, "centre_eV": -5.5, "lower_mark_eV": -5.6, "upper_mark_eV": -5.4}, "Ir 5d": {"electrons_per_atom": 8.1, "centre_eV": -3.32, "lower_mark_eV": -5.7, "upper_mark_eV": -1.4}, "Ge 4s": {"electrons_per_atom": 1.4, "centre_eV": -9.36, "lower_mark_eV": -11.9, "upper_mark_eV": -3.9}, "Ge 4p": {"electrons_per_atom": 2.7, "centre_eV": -4.0, "lower_mark_eV": -7.9, "upper_mark_eV": -1.0}}, "states_at_the_fermi_level_per_eV_per_atom": 0.34, "mean_states_per_eV_per_atom_in_ranges_from_the_fermi_level": {"−1.5 to 0 eV": 0.45, "−0.3 to 0 eV": 0.38, "0 to 0.3 eV": 0.37, "0 to 1.5 eV": 0.38}, "shares_at_the_fermi_level_percent": {"Ge 4p": 33, "Ir 5d": 30, "Gd 5d": 23, "Ge 4s": 5, "Gd 4f": 2, "the rest": 7}, "states_at_the_fermi_level_per_eV_per_atom_of_its_element": {"Gd 5d": 0.4, "Gd 4f": 0.038, "Ir 5d": 0.33, "Ge 4s": 0.032, "Ge 4p": 0.23}}, "structure": {"cell": {"a": 10.201, "b": 11.777, "c": 6.02}, "sites": [["Gd", "8j", 0.2264, 0.3665, 0], ["Ir", "4a", 0, 0, 0.25], ["Ir", "8j", 0.1112, 0.6419, 0], ["Ge", "4b", 0.5, 0, 0.25], ["Ge", "8g", 0, 0.2241, 0.25], ["Ge", "8j", 0.1608, 0.0989, 0]], "relaxed_in": "r²SCAN", "starting_structure": "a calculated one from the Open Quantum Materials Database"}, "ground_state": {"method": "r²SCAN", "program": "our DFT code", "energy_above_hull_meV_per_atom": 0, "magnetic_order": "antiferromagnetic", "kind_of_order_is_decided_in_this_method": false}, "notes_on_the_results": {"notes": ["Within 1.5 eV of the Fermi level the density of states, per eV and atom and averaged over about 0.1 eV, is highest (2.74) at the upper end of that range. Within 1.5 eV of the Fermi level it is lowest (0.13) at +0.65 eV.", "The remaining notes are on the crystal's structure and ground state.", "The magnetic order is undecided, since the lowest states are too close to rank with confidence."]}, "run_times": {"this_property": ["Our DFT code, r²SCAN single point with density of states (20 atoms, 7×7×7 k-mesh, 12×12×12 k-mesh for the density of states, spin-polarised): 20 min on 16 vCPUs (AMD EPYC)."]}}